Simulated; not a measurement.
{"formula": "Sc5Ni4Au", "space_group": "P4/mmm", "property": "orbital make-up of the electronic states", "method": {"name": "r²SCAN, with Löwdin's projections of the states", "program": "our DFT code", "known_error": "In our tests on 61 crystals, our DFT code and VASP agreed within 0.05 eV on a centre and 1 point on a share nine times in ten, but another choice of orbitals often changes a share by 10 to 60% of itself, and typically moves a centre by 0.1 eV, or by 0.3 for an early metal's d and 0.7 for a metal's p."}, "notes": ["Our DFT code projects the states on free atoms' orbitals, made orthogonal by Löwdin's method, and our own script averages over energy, so counts and shares are approximate.", "A shell's centre is the mean energy of the middle 80% of its filled states, over all its element's atoms, and its marks are the means around their 10% and 90% points. Its count includes its share of the bonds, so a formally empty shell has one too.", "Energies are from the Fermi level, and states are counted down to −12 eV, or −17 for Sc 3d. A shell may have gaps between its marks, so its centre is a mean and needn't be a level. Weight in a distant band can pull a mark far out, and the centre too.", "Densities of states are of both spins, and are converged to about 5%, except beside narrow peaks and in dips. Those at the Fermi level are averaged over about 0.1 eV, so beside a steep edge they take in its tail.", "The rest of the states lies in shells that aren't named, such as most elements' outer s, or in no orbital, as between the atoms. Most metals' empty p shells aren't projected on, so their neighbours' counts and shares take in part of that weight.", "The d shell of Sc is wide enough to take in part of the neighbours' states, so its weight in the filled states and at the Fermi level can be too high.", "These states are calculated without spin–orbit coupling, which would split Au 5d."], "values": {"filled_shells": {"Sc 3d": {"electrons_per_atom": 1.9, "centre_eV": -2.19, "lower_mark_eV": -4.3, "upper_mark_eV": -0.4}, "Ni 3d": {"electrons_per_atom": 8.9, "centre_eV": -2.12, "lower_mark_eV": -2.9, "upper_mark_eV": -1.3}, "Au 5d": {"electrons_per_atom": 9.6, "centre_eV": -5.32, "lower_mark_eV": -6.1, "upper_mark_eV": -4.0}}, "states_at_the_fermi_level_per_eV_per_atom": 0.73, "mean_states_per_eV_per_atom_in_ranges_from_the_fermi_level": {"−1.5 to 0 eV": 0.61, "−0.3 to 0 eV": 0.62, "0 to 0.3 eV": 0.74, "0 to 1.5 eV": 0.99}, "shares_at_the_fermi_level_percent": {"Sc 3d": 42, "Ni 3d": 29, "Au 5d": 1, "the rest": 27}, "states_at_the_fermi_level_per_eV_per_atom_of_its_element": {"Sc 3d": 0.62, "Ni 3d": 0.54, "Au 5d": 0.08}}, "structure": {"cell": {"a": 3.179, "c": 16.162}, "sites": [["Sc", "1a", 0, 0, 0], ["Sc", "2g", 0, 0, 0.1926], ["Sc", "2g", 0, 0, 0.3851], ["Ni", "2h", 0.5, 0.5, 0.0958], ["Ni", "2h", 0.5, 0.5, 0.2893], ["Au", "1d", 0.5, 0.5, 0.5]], "relaxed_in": "r²SCAN", "starting_structure": "a calculated one from the Alexandria database"}, "ground_state": {"method": "r²SCAN", "program": "our DFT code", "energy_above_hull_meV_per_atom": 11, "magnetic_order": "none"}, "notes_on_the_results": {"notes": ["Within 1.5 eV of the Fermi level the density of states, per eV and atom and averaged over about 0.1 eV, is highest (1.80) at +1.15 eV. It stays above half of that from +0.68 to +1.33 eV. Within 1.5 eV of the Fermi level it is lowest (0.44) at the upper end of that range."]}, "run_times": {"this_property": ["Our DFT code, r²SCAN single point with density of states (10 atoms, 363 k-points, 1,764-point k-mesh for the density of states): 17 s on 16 vCPUs (AMD EPYC)."]}}